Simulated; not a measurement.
{"formula": "Zr5Pt", "space_group": "Cmmm", "property": "plasma frequency and Fermi velocity", "method": {"name": "r²SCAN", "program": "The DFT code and BoltzTraP2 26.3.1", "known_error": "In our tests on 28 metals, its plasma frequencies missed the measured ones by 13% in the median and were mostly too high, most of all in the magnets Fe and FeSn, at 1.7 and 2.6 times the measured."}, "notes": ["BoltzTraP2 interpolated the bands from 704 irreducible k-points. The sums over the Fermi surface are at 300 K, without spin–orbit coupling. The plasma frequency is Drude's, unscreened. All electrons are taken to have one mean free path λ, which isn't calculated. Correlations that make electrons heavier are left out."], "caution": "The crystal's structure or ground state is in some doubt; see the notes after the results.", "values": {"plasma_frequency_eV": 3.61, "rms_fermi_velocity_1e5_m_per_s": 3.54, "resistivity_times_mean_free_path_1e-16_ohm_m2": 14.8, "lowest_plasma_frequency_eV": 2.79, "highest_plasma_frequency_eV": 4.14, "resistivity_times_mean_free_path_along_best_axis_1e-16_ohm_m2": 11.2, "resistivity_times_mean_free_path_along_worst_axis_1e-16_ohm_m2": 23.2}, "structure": {"cell": {"a": 4.751, "b": 14.827, "c": 3.628}, "sites": [["Zr", "2a", 0, 0, 0], ["Zr", "4i", 0, 0.3512, 0], ["Zr", "4j", 0, 0.1774, 0.5], ["Pt", "2c", 0.5, 0, 0.5]], "relaxed_in": "r²SCAN", "starting_structure": "a calculated one from the Alexandria database"}, "ground_state": {"method": "r²SCAN", "program": "dft", "energy_above_hull_meV_per_atom": 86, "magnetic_order": "none"}, "notes_on_the_results": {"notes": ["The plasma frequency is 4.14 eV along a, 3.78 along c and 2.79 along b, with a root mean square of 3.61. On their own k-mesh, these sums have 0.85 states per eV and atom at the Fermi level.", "The resistivity times λ is 11.2 × 10⁻¹⁶ Ω m² along a, 14.3 along c and 23.2 along b, with a harmonic mean of 14.8.", "The remaining notes are on the crystal's structure and ground state.", "Another structure of this formula, one from Alexandria in space group P4/mmm, lies 13 meV per atom below the crystal."]}, "run_times": {"this_property": ["r²SCAN single point with band energies (6 atoms, 336 k-points, bands at 112 k-points): 13 s on 4 vCPUs (Intel Xeon).", "r²SCAN single point with band energies, 4 runs (6 atoms, 336 k-points): from 6 s to 10 s (both of those: bands at 320 k-points) on 16 vCPUs, summing to 32 s.", "BoltzTraP2, band interpolation and Boltzmann transport, 3 runs (6 atoms): from 4 s (7 bands, 112 irreducible k-points) to 6 s (8 bands, 704 irreducible k-points) on 4 vCPUs (Intel Xeon), summing to 14 s.", "Together these used 10 vCPU-minutes."]}}